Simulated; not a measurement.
{"formula": "C6H6ClN5", "space_group": "P2_1", "property": "band gap", "method": {"name": "HSE06, without phonons or spin–orbit coupling, but for the values that name the coupling", "program": "dft", "known_error": ""}, "notes": ["HSE06's band edges were sought on its k-mesh, at points where the ground state's bands lie at or near their edges, and where its own levels pointed to a narrower gap. So a place that symmetry doesn't fix is usually taken from those bands, and is only rough.", "Coordinates of k are in the reciprocal axes of the conventional cell."], "structure": {"cell": {"a": 4.749, "b": 7.603, "c": 10.567, "beta": 90.74}, "sites": [["C", "2a", -0.0027, 0, 0.1811], ["C", "2a", 0.0682, 0.1639, 0.136], ["C", "2a", 0.0895, 0.7596, 0.3365], ["C", "2a", 0.1462, 0.9326, 0.2852], ["C", "2a", 0.3587, 0.0333, 0.3421], ["C", "2a", 0.4183, 0.1968, 0.2939], ["H", "2a", 0.0374, 0.723, 0.9448], ["H", "2a", 0.1703, 0.4277, 0.8663], ["H", "2a", 0.2676, 0.1545, 0.773], ["H", "2a", 0.3288, 0.3793, 0.1553], ["H", "2a", 0.4219, 0.7831, 0.6664], ["H", "2a", 0.4755, 0.9845, 0.4233], ["N", "2a", 0.0908, 0.0013, 0.6337], ["N", "2a", 0.1147, 0.1489, 0.7005], ["N", "2a", 0.1232, 0.5226, 0.4429], ["N", "2a", 0.2394, 0.6814, 0.4273], ["N", "2a", 0.274, 0.2564, 0.1927], ["Cl", "2a", 0.4534, 0.615, 0.0886]], "relaxed_in": "r²SCAN+rVV10", "starting_structure": "a measured one from the Crystallography Open Database"}, "values": {"band_gap_eV": 3.93, "gap_type": "indirect, but nearly direct", "valence_top_at": "near k = (0.5, 0.25, −0.5)", "conduction_bottom_at": "zone-boundary point k = (0.5, 0, 0)", "least_direct_gap_eV": 3.94, "least_direct_gap_at": "zone-boundary point k = (0.5, 0, 0)", "band_gap_with_spin_orbit_eV": 3.92}, "ground_state": {"method": "r²SCAN+rVV10", "program": "dft", "energy_above_hull_meV_per_atom": 275, "band_gap_eV": 3.04, "magnetic_order": "none"}, "notes_on_the_results": {"notes": ["The gap with spin–orbit coupling is HSE06's, less the 0.01 eV that the coupling takes from the gap in r²SCAN on this structure."]}, "run_times": {"this_property": ["HSE06 single point with band energies (36 atoms, 16 k-points, bands at 5 k-points): 28 s on 16 vCPUs (AMD EPYC).", "r²SCAN single point (36 atoms, 30 k-points): 13 s on 4 vCPUs (AMD EPYC).", "r²SCAN single point (36 atoms, 96 k-points): 13 s on 16 vCPUs (AMD EPYC).", "r²SCAN single point with band energies, 2 runs (36 atoms, 30 k-points): 13 s (bands at 40 k-points) and 19 s (bands at 70 k-points) on 16 vCPUs (AMD EPYC).", "r²SCAN+SOC single point with band energies (36 atoms, 30 k-points, with a search for the band edges over many further k-points): 78 s on 16 vCPUs (AMD EPYC).", "Together these used 41 vCPU-minutes.", "Of these, the runs added for a study of the band edges with spin–orbit coupling (methods run: r²SCAN, r²SCAN+SOC) used 34 vCPU-minutes.", "A calculation may also rest on runs that weren't added for it."]}}